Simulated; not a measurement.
{"title": "On bare NiO(100), SF₄ hands one F to one Ni atom, while the rest of it bonds to an O atom", "sort": "barrier of a ligand's transfer to an oxide", "process": "A model of a step in thermal atomic layer etching. Materials and reagents are varied systematically, so this pair needn't be a known or workable etch.", "equation": "O* + SF₄ → O–SF₃* + F*", "notation": "A star marks what is bound to the surface. Each gas is the one written molecule, though some would condense or form dimers, as those of Al and Ga do strongly.", "surface": "bare NiO(100). The reacting atom is one of the top Ni atoms, chosen for its low coordination. It starts with 5 O as neighbours. Only paths that hand the ligand to that atom were searched.", "series": [{"series": "On oxides, SF₄ hands one F to a metal atom, while the rest of it bonds to an O atom", "what_changes": "the surface", "here": "bare NiO(100)"}, {"series": "On the (100) face of a rock-salt oxide, SF₄ hands one F to a metal atom, while the rest of it bonds to an O atom", "what_changes": "the compound", "here": "NiO"}, {"series": "On bare NiO(100), a reagent hands one F to one Ni atom, while the rest of it bonds to an O atom", "what_changes": "the reagent", "here": "SF₄"}, {"series": "On bare NiO(100), MF₄ hands one F to one Ni atom, while the rest of it bonds to an O atom", "what_changes": "the central atom M", "here": "S"}], "method": {"slab": "The slab was cut from the crystal, at r²SCAN+rVV10's lattice, as a stoichiometric and nonpolar one whose ending the learned potential PET-MAD chose. Both its sides were relaxed in r²SCAN+rVV10 before its lowest atoms were held. Its ions start in high spin, in an antiferromagnetic order. The searches for lower electronic states keep that order, and no Hubbard U is used. For this record DFT relaxed all but the 64 held atoms of the slab's 160 (Ni₈₀O₈₀), in a periodic cell of 11.75 by 12.08 Å at 76° (1.38 nm²) that is 25 Å high.", "dft": "Plane-wave PAW DFT, with a cutoff of 570 eV (around which the plane waves fade out), the Γ point alone, Gaussian smearing of 0.02 eV and a dipole correction. Each gas is one molecule in a box, at the same cutoff. Structures were converged on r²SCAN+rVV10's own forces, to 0.03 eV/Å unless a doubt says otherwise, by our optimiser, in which a learned potential only chooses the next point. Each energy is then a single point with a search for lower electronic states, magnetic ones included. The values in HSE06-D3(BJ), rev-vdW-DF2, RPBE and ωB97M-V are such single points on r²SCAN+rVV10's structures, and not those methods' own minima or saddles. RPBE has no dispersion term, so can put a state that dispersion binds, as it does a large adsorbed molecule, far too high.", "search": "Paths were searched with the potential PET-MAD (PET-MAD-S 1.6, learned from r²SCAN without spin), with D3(BJ) added. From 32 choices of reacting atoms it relaxed 197 poses with the bonds half made, tried to climb from 22 of them to saddles, and drove the bonds from 20 other starts, and found 11 paths, repeats included. The choices were of these sorts: S goes to a bridging O of the same Ni atom; S goes to a bridging O that isn't bonded to that Ni atom. One of the lowest paths was then tried in DFT. Each saddle has a negative curvature in DFT, and was followed down on both sides. A lower path, or another reaction altogether, may exist. The chosen path began with the reagent's centre already on the anion, so DFT also sought the way there, by drawing that bond apart. That potential was shown Mg in place of Ni, and Zn for the reacting atom.", "zero_point_terms": "They are harmonic, from the vibrations of 15 atoms at and around the reacting bonds, with all the others held.", "warnings": "The optimiser's points go through the program's interface for dynamics, which can warn of a trajectory's energy whenever the search jumps to an unrelated structure. A real change of electronic state at a given structure shows against its single point, and is then listed as a doubt."}, "known_errors": ["This sort of step hasn't been checked against measurements on surfaces.", "A search with twice the effort and another seed led DFT to a highest saddle or a product over 0.1 eV lower in 8 of 28 repeated cases (by up to 1.19 eV), and to another sort of outcome in 3. On bare oxides alone, it found a lower one in 4 of 7. A finer k-mesh changed 14 cases' energies by 0.003 eV on average (0.4% of their mean size), and by at most 0.01.", "Molecules and crystals passed our check of the changes between like cases, against measured or tabulated enthalpies, which include the vibrations that these energies lack. r²SCAN+rVV10's mean errors, with their shares of the enthalpies' mean size, were 0.17 eV (5%) for 19 sublimations of halides, 0.10 eV (9%) for 13 gaseous dimers and adducts, 0.31 eV (33%) for 9 gas reactions that each exchange two to four F for Cl (half of it from InF₃ alone) and 0.33 eV (35%) for 4 reactions that form gaseous acetylacetonates. In the first two groups its values mostly lie above the enthalpies. On r²SCAN+rVV10's structures the four shares were 4, 8, 50 and 52% in HSE06-D3(BJ); 11, 10, 39 and 46% in rev-vdW-DF2; 43, 42, 41 and 53% in RPBE; 4, 5, 35 and 24% in ωB97M-V.", "Energies are electronic ones, extrapolated to no smearing, with no zero-point, thermal or entropy terms and no spin–orbit coupling. They hold for this slab and coverage, and the slab's size wasn't varied for this case.", "Products in which the halogen has also taken the site of one of the surface's O weren't sought, so the series leave out the few that turned up. "], "doubts": ["Some of these results are doubtful; see the notes after them."], "reacting_bonds": {"site_and_mechanism": "S goes to a bridging O of the same Ni atom", "bonds_to_form": ["F165–Ni76", "S161–O131"], "bonds_to_break": ["S161–F165"], "bonds_free_to_break_or_stay": ["O131–Ni76"]}, "outcome": "One saddle was found on the path.", "values": [{"quantity": "barrier", "definition": "The energy of the saddle less that of the path's start.", "eV": {"r²SCAN+rVV10": 0.55, "HSE06-D3(BJ)": 0.61, "rev-vdW-DF2": 0.4, "RPBE": 0.39, "ωB97M-V": 0.61}, "agreement": "The slab's 4 methods with dispersion span 0.21 eV, or 38% of r²SCAN+rVV10's value.", "zero_point_term_to_add_eV": {"r²SCAN+rVV10": 0.0}}, {"quantity": "saddle's energy from the gas", "definition": "The energy of the saddle less that of the reactants apart. It's negative where the saddle lies below the gas's level.", "eV": {"r²SCAN+rVV10": -0.62, "HSE06-D3(BJ)": -0.23, "rev-vdW-DF2": -0.4, "RPBE": 0.6, "ωB97M-V": -0.28}, "agreement": "The slab's 4 methods with dispersion agree on the sign, and span 0.39 eV, or 63% of r²SCAN+rVV10's value. RPBE, without dispersion, has the opposite sign to r²SCAN+rVV10.", "zero_point_term_to_add_eV": {"r²SCAN+rVV10": 0.01}}, {"quantity": "reverse barrier", "definition": "The energy of the saddle less that of the path's end.", "eV": {"r²SCAN+rVV10": 0.21, "HSE06-D3(BJ)": 0.27, "rev-vdW-DF2": 0.37, "RPBE": 0.44, "ωB97M-V": 0.29}, "agreement": "The slab's 4 methods with dispersion span 0.16 eV, or 76% of r²SCAN+rVV10's value.", "zero_point_term_to_add_eV": {"r²SCAN+rVV10": -0.01}}, {"quantity": "largest rise", "definition": "Each method's own largest rise from one state to a later one, between the reactants and the products, among the states that it calculated. In r²SCAN+rVV10 it's from the path's start to the saddle.", "eV": {"r²SCAN+rVV10": 0.55, "HSE06-D3(BJ)": 0.61, "rev-vdW-DF2": 0.4, "RPBE": 0.6, "ωB97M-V": 0.61}, "agreement": "The slab's 4 methods with dispersion span 0.21 eV, or 38% of r²SCAN+rVV10's value.", "zero_point_term_to_add_eV": {"r²SCAN+rVV10": 0.0}}, {"quantity": "adsorption energy", "definition": "The energy of the path's start less that of the reactants apart. It's negative where the gas binds. That state is a chemically bound adduct, with S161–O131 formed. Only places near the reacting sites were searched.", "eV": {"r²SCAN+rVV10": -1.16, "HSE06-D3(BJ)": -0.84, "rev-vdW-DF2": -0.81, "RPBE": 0.2, "ωB97M-V": -0.88}, "agreement": "The slab's 4 methods with dispersion agree on the sign, and span 0.35 eV, or 30% of r²SCAN+rVV10's value. RPBE, without dispersion, has the opposite sign to r²SCAN+rVV10.", "zero_point_term_to_add_eV": {"r²SCAN+rVV10": 0.01}}, {"quantity": "reaction energy", "definition": "The energy of the path's end less that of the reactants apart. It's negative where the step releases energy. The product is the minimum in which this path ends, and may not be the lowest.", "eV": {"r²SCAN+rVV10": -0.83, "HSE06-D3(BJ)": -0.5, "rev-vdW-DF2": -0.77, "RPBE": 0.16, "ωB97M-V": -0.56}, "agreement": "The slab's 4 methods with dispersion agree on the sign, and span 0.33 eV, or 40% of r²SCAN+rVV10's value. RPBE, without dispersion, has the opposite sign to r²SCAN+rVV10.", "zero_point_term_to_add_eV": {"r²SCAN+rVV10": 0.02}}], "rate_constants": {"about": "log₁₀ of rates in s⁻¹ over one saddle at one site, by harmonic transition-state theory. Each takes its method's energies, and r²SCAN+rVV10's quantum vibrations of the atoms that the zero-point terms cover, with those under 50 cm⁻¹ raised to that. The spread is that of the methods with dispersion. It isn't the whole error, since tunnelling, other paths, anharmonic motion and the other atoms' entropy are left out. None is given where a barrier is too low for the theory, or from a molecule that the method binds by under 3kT. They haven't been checked against measurements, and aren't rates of growth or etching.", "tables": [{"of": "From the gas over the saddle. It's for a free site and an ideal gas at 1 Torr, and holds while adsorbed molecules mostly desorb again. None is given where they would mostly fill the site.", "rates": [{"celsius": 150, "log10_per_second": {"r²SCAN+rVV10": null, "HSE06-D3(BJ)": 2.6, "rev-vdW-DF2": 4.7, "RPBE": -7.2, "ωB97M-V": 3.2}}, {"celsius": 250, "log10_per_second": {"r²SCAN+rVV10": null, "HSE06-D3(BJ)": 2.3, "rev-vdW-DF2": 3.9, "RPBE": -5.7, "ωB97M-V": 2.7}}, {"celsius": 350, "log10_per_second": {"r²SCAN+rVV10": null, "HSE06-D3(BJ)": 2.0, "rev-vdW-DF2": 3.4, "RPBE": -4.7, "ωB97M-V": 2.4}}]}, {"of": "From the path's start over the saddle. The molecule can desorb instead, so this doesn't rank gases by how readily they react.", "rates": [{"celsius": 150, "log10_per_second": {"r²SCAN+rVV10": 6.2, "HSE06-D3(BJ)": 5.4, "rev-vdW-DF2": 7.8, "RPBE": null, "ωB97M-V": 5.4}, "spread_in_decades": 2.4}, {"celsius": 250, "log10_per_second": {"r²SCAN+rVV10": 7.4, "HSE06-D3(BJ)": 6.8, "rev-vdW-DF2": 8.8, "RPBE": null, "ωB97M-V": 6.8}, "spread_in_decades": 2.0}, {"celsius": 350, "log10_per_second": {"r²SCAN+rVV10": 8.3, "HSE06-D3(BJ)": 7.8, "rev-vdW-DF2": 9.4, "RPBE": null, "ωB97M-V": 7.8}, "spread_in_decades": 1.6}]}, {"of": "Backwards from the path's end over the saddle.", "rates": [{"celsius": 150, "log10_per_second": {"r²SCAN+rVV10": 9.7, "HSE06-D3(BJ)": 9.0, "rev-vdW-DF2": 7.8, "RPBE": 7.0, "ωB97M-V": 8.8}, "spread_in_decades": 1.9}, {"celsius": 250, "log10_per_second": {"r²SCAN+rVV10": 10.2, "HSE06-D3(BJ)": 9.6, "rev-vdW-DF2": 8.6, "RPBE": 7.9, "ωB97M-V": 9.4}, "spread_in_decades": 1.6}, {"celsius": 350, "log10_per_second": {"r²SCAN+rVV10": 10.5, "HSE06-D3(BJ)": 10.0, "rev-vdW-DF2": 9.2, "RPBE": 8.6, "ωB97M-V": 9.8}, "spread_in_decades": 1.3}]}]}, "notes": ["Where two minima follow each other on the path, the saddle between them wasn't located. They can differ in conformation or in bonding.", "A separate search over sites and conformers found no product of this equation alone that lies more than 0.05 eV below this path's.", "The bond S161–O131 is already made at the path's start, so the reagent is chemically bound there. A rough scan in DFT found no higher saddle on the way into that adduct.", "HSE06-D3(BJ)'s values are less sure, since the program warned of the surface before the step, the path's start, the saddle and the path's end (dispersion reference change).", "D3's coefficients for Ni switch near these structures, by a step of about 0.07 eV for each such atom, so HSE06-D3(BJ)'s values, and any that build on them, are less sure."], "states": {"about": "All of these are r²SCAN+rVV10's, unless a key names another method. An atom's number is its place in the cell, and a bonded neighbour is any atom within about 1.3 times the sum of the covalent radii, which at a saddle can be a mere contact. Energies count from the surface before the step, with any arriving gas far away. An imaginary wavenumber is from DFT's curvature along a direction that the optimiser's model gave, so its size is a lower limit. Atoms' moments are Hirshfeld's. A slab's gap and edges are those of the whole thin slab at its k-points, surface states and underside included, so they aren't the material's own. Where a molecule has no bound empty level, its LUMO is a state of its box. The dipole is the whole cell's, and is positive where its positive end is on top.", "in_order": [{"state": "the surface before the step", "is": "a minimum", "lengths_Å": {"O131–Ni76": 2.07}, "bonded_neighbours_Å": {"Ni76": "O123 2.05, O131 2.07, O142 2.07, O138 2.08, O139 2.08", "O131": "Ni52 2.05, Ni66 2.07, Ni76 2.07, Ni53 2.08, Ni54 2.08"}, "bader_charges_e": {"Ni76": 1.24, "O131": -1.25}, "moments_muB": {"cell": 0.0, "Ni76": -1.6}, "gap_eV": {"r²SCAN+rVV10": 1.92, "HSE06-D3(BJ)": 3.71}, "band_edges_from_the_vacuum_eV": {"r²SCAN+rVV10": {"highest_filled": -4.81, "lowest_empty": -2.89}, "HSE06-D3(BJ)": {"highest_filled": -5.58, "lowest_empty": -1.87}}, "dipole_e_Å": 0.0}, {"state": "the arriving gas", "is": "a molecule of SF₄", "lengths_Å": {"S161–F165": 1.56}, "bonded_neighbours_Å": {"S161": "F164 1.56, F165 1.56, F163 1.66, F162 1.66", "F165": "S161 1.56"}, "bader_charges_e": {"S161": 2.69, "F165": -0.68}, "homo_lumo_gap_eV": {"r²SCAN+rVV10": 5.68, "HSE06-D3(BJ)": 7.03}}, {"state": "the path's start", "is": "a minimum", "energy_eV": -1.16, "lengths_Å": {"F165–Ni76": 2.23, "S161–O131": 1.9, "S161–F165": 1.65, "O131–Ni76": 2.13}, "bonded_neighbours_Å": {"Ni76": "O139 2.05, O123 2.06, O138 2.08, O142 2.09, O131 2.13", "O131": "S161 1.90, Ni76 2.13, Ni54 2.15, Ni66 2.16, Ni53 2.17", "S161": "F164 1.63, F165 1.65, F162 1.77, F163 1.77, O131 1.90", "F165": "S161 1.65"}, "bader_charges_e": {"Ni76": 1.28, "O131": -1.16, "S161": 2.26, "F165": -0.67, "sum over the atoms from the gas": -0.32}, "moments_muB": {"cell": 0.0, "Ni76": -1.6}, "gap_eV": {"r²SCAN+rVV10": 1.84, "HSE06-D3(BJ)": 3.74}, "dipole_e_Å": -0.49, "other_bonds_since_the_reactants": "Ni54–F162 and Ni66–F163 formed"}, {"state": "the saddle", "is": "a saddle", "energy_eV": -0.62, "lengths_Å": {"F165–Ni76": 1.85, "S161–O131": 1.62, "S161–F165": 2.51, "O131–Ni76": 2.25}, "angles_deg": {"S161–F165–Ni76": 97, "O131–Ni76–F165": 75, "F165–S161–O131": 72, "Ni76–O131–S161": 116}, "imaginary_wavenumber_per_cm": 151, "bonded_neighbours_Å": {"Ni76": "F165 1.85, O139 2.03, O138 2.13, O142 2.14, O123 2.16", "O131": "S161 1.62", "S161": "F164 1.58, F162 1.75, F163 1.75, O131 1.62", "F165": "Ni76 1.85"}, "bader_charges_e": {"Ni76": 1.31, "O131": -1.25, "S161": 2.33, "F165": -0.72, "sum over the atoms from the gas": -0.3}, "moments_muB": {"cell": 0.0, "Ni76": -1.6}, "gap_eV": {"r²SCAN+rVV10": 1.49, "HSE06-D3(BJ)": 3.21}, "dipole_e_Å": -0.61, "other_bonds_since_the_reactants": "Ni54–F162 and Ni66–F163 formed, and Ni52–O131 parted"}, {"state": "intermediate 1", "is": "a minimum", "energy_eV": -0.77, "lengths_Å": {"F165–Ni76": 1.84, "S161–O131": 1.54, "S161–F165": 3.19, "O131–Ni76": 2.27}, "other_bonds_since_the_reactants": "Ni54–F162 and Ni66–F163 formed, and Ni52–O131 parted"}, {"state": "the path's end", "is": "a minimum", "energy_eV": -0.83, "lengths_Å": {"F165–Ni76": 2.05, "S161–O131": 1.53, "S161–F165": 3.75, "O131–Ni76": 2.27}, "bonded_neighbours_Å": {"Ni76": "O139 1.96, O138 2.05, F165 2.05", "O131": "S161 1.53", "S161": "O131 1.53, F164 1.56, F163 1.76, F162 1.79", "F165": "Ni71 2.04, Ni76 2.05"}, "bader_charges_e": {"Ni76": 1.28, "O131": -1.36, "S161": 2.51, "F165": -0.74, "sum over the atoms from the gas": -0.21}, "moments_muB": {"cell": 0.0, "Ni76": -1.6}, "gap_eV": {"r²SCAN+rVV10": 1.45, "HSE06-D3(BJ)": 3.29}, "dipole_e_Å": -0.46, "other_bonds_since_the_reactants": "Ni54–F162, Ni66–F163 and Ni71–F165 formed, and Ni52–O131 and Ni53–O131 parted"}]}, "structures": {"about": "Positions in Å of the reacting groups and the atoms that hold them, with the vacuum along +z. The minima and saddles are r²SCAN+rVV10's. The slab is periodic in its plane, so two bonded atoms may be printed a cell apart.", "the path's start": "Ni53 1.42 4.30 14.26; Ni54 4.45 4.30 14.31; Ni66 1.42 7.33 14.32; Ni71 4.41 10.21 14.25; Ni76 4.44 7.31 14.28; O123 4.39 7.28 12.22; O131 2.94 5.82 14.53; O138 2.94 8.76 14.24; O139 5.89 8.75 14.25; O142 5.89 5.82 14.24; S161 2.81 5.68 16.42; F162 4.18 4.55 16.39; F163 1.68 7.05 16.39; F164 2.91 5.78 18.05; F165 3.98 6.85 16.41", "the saddle": "Ni53 1.38 4.25 14.26; Ni54 4.48 4.30 14.33; Ni66 1.42 7.36 14.34; Ni71 4.41 10.20 14.26; Ni76 4.49 7.37 14.40; O123 4.38 7.27 12.25; O131 2.93 5.81 14.83; O138 2.91 8.78 14.23; O139 5.93 8.79 14.21; O142 5.91 5.79 14.23; S161 2.64 5.51 16.39; F162 4.07 4.51 16.39; F163 1.63 6.94 16.39; F164 3.14 6.01 17.81; F165 4.41 7.29 16.25", "the path's end": "Ni53 1.36 4.22 14.23; Ni54 4.49 4.30 14.35; Ni66 1.39 7.36 14.31; Ni71 4.42 10.16 14.42; Ni76 4.51 7.60 14.53; O123 4.38 7.26 12.25; O131 3.05 5.92 14.94; O138 2.85 8.74 14.16; O139 6.02 8.77 14.10; O142 5.89 5.84 14.30; S161 2.76 5.64 16.42; F162 4.10 4.45 16.43; F163 1.59 6.96 16.44; F164 3.72 6.58 17.22; F165 4.50 8.95 16.07"}, "notes_on_the_results": {"doubts": ["The potential also found a path 0.4 eV lower, after whose saddle the named product didn't form or hold. So there may be an easier way, as to a neighbouring atom."]}, "run_times": ["search for a molecule's low forms with the learned potential OrbMol-v2 (5 atoms): 15 s on 8 vCPUs (AMD EPYC).", "search for the step's paths with the learned potential PET-MAD and D3(BJ) (165 atoms): 3,832 s on 16 vCPUs (Intel Xeon).", "r²SCAN+rVV10 relaxation, with the learned potential PET-MAD choosing the steps, 5 runs (160 to 165 atoms): 578 to 1,539 s each on 16 vCPUs (AMD EPYC, Intel Xeon).", "r²SCAN+rVV10 single point, with a search for lower electronic states, 9 runs (160 to 165 atoms): 233 to 685 s each on 16 vCPUs (AMD EPYC, Intel Xeon).", "r²SCAN+rVV10 relaxation of a molecule in the DFT code, with the learned potential PET-MAD choosing the steps (5 atoms): 18 s on 8 vCPUs (AMD EPYC).", "r²SCAN+rVV10 single point of a molecule in the DFT code, with a search for lower electronic states (5 atoms): 20 s on 8 vCPUs (AMD EPYC).", "r²SCAN+rVV10 search for saddles and their ends in the DFT code, with the learned potential PET-MAD choosing the steps, 2 runs (165 atoms): 3,976 to 6,476 s each on 16 vCPUs (AMD EPYC, Intel Xeon).", "search for the lowest product with the learned potential PET-MAD and D3(BJ) (165 atoms): 468 s on 16 vCPUs (Intel Xeon).", "rev-vdW-DF2 single point of a molecule in the DFT code, with a search for lower electronic states (5 atoms): 12 s on 8 vCPUs (AMD EPYC).", "RPBE single point of a molecule in the DFT code, with a search for lower electronic states (5 atoms): 6 s on 8 vCPUs (AMD EPYC).", "HSE06-D3(BJ) single point of a molecule in the DFT code, with a search for lower electronic states (5 atoms): 25 s on 8 vCPUs (AMD EPYC).", "ωB97M-V single point of a molecule in the DFT code, with a search for lower electronic states (5 atoms): 76 s on 8 vCPUs (AMD EPYC).", "rev-vdW-DF2 single point, with a search for lower electronic states (160 atoms): 283 s on 16 vCPUs (Intel Xeon).", "RPBE single point, with a search for lower electronic states (160 atoms): 220 s on 16 vCPUs (Intel Xeon).", "HSE06-D3(BJ) single point, with a search for lower electronic states (160 atoms): 32 s on one H100.", "ωB97M-V single point, with a search for lower electronic states (160 atoms): 76 s on one H100.", "rev-vdW-DF2 single points on 3 structures in the DFT code, with a search for lower electronic states (165 atoms): 978 s on 16 vCPUs (Intel Xeon).", "RPBE single points on 3 structures in the DFT code, with a search for lower electronic states (165 atoms): 337 s on 16 vCPUs (Intel Xeon).", "HSE06-D3(BJ) single points on 3 structures in the DFT code, with a search for lower electronic states (165 atoms): 97 s on one H100.", "ωB97M-V single points on 3 structures in the DFT code, with a search for lower electronic states (165 atoms): 269 s on one H100.", "r²SCAN+rVV10 force constants by finite differences in the DFT code, 4 runs (160 to 165 atoms): 2,005 to 5,112 s each on 16 vCPUs (AMD EPYC, Intel Xeon).", "r²SCAN+rVV10 force constants by finite differences in the DFT code (5 atoms): 120 s on 8 vCPUs (AMD EPYC)."]}